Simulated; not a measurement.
{"reaction": "Ga(NMe2)3 + H2S → Ga(NMe2)2(SH) + HNMe2", "what": "Exchange of NMe2 in tris(dimethylamido)gallium with H2S, in the gas", "ligands": {"NMe2": "dimethylamido", "SH": "sulfanyl"}, "about": "Each species is calculated as one uncharged molecule in vacuum, in its lowest form found, whatever its form in a real solid, liquid or vapour. Molecules are chosen to fill series, and some have never been made.", "series": ["Exchange of NMe2 in M(NMe2)3 with H2S, in the gas", "Exchange of X in GaX3 with H2S, in the gas", "Exchange of NMe2 in Ga(NMe2)3 with a co-reactant, in the gas"], "method": {"program": "The DFT code, in Gaussian basis sets, with all electrons and scalar relativity (X2C).", "structures": "Shapes, conformers and spins were searched with the learned potential OrbMol-v2. The lowest few of each spin were then relaxed in PBE0-D3(BJ), which also gave the harmonic vibrations. That used x2c-TZVPPall on C and H, and the energies' basis on other atoms.", "energies": "Single points on those structures, each with a search for lower electronic states, in x2c-TZVPPall (quadruple zeta from K on) with added diffuse functions, and with no counterpoise correction. Open shells are unrestricted, and so is a singlet where that lowers it. Each species has the spin that is lowest in ωB97M-V, which is the main method. ωB97M(2) is a double hybrid.", "CCSD(T)": "On restricted Hartree–Fock orbitals, in x2c-TZVPPall, plus MP2's change on going to x2c-QZVPPall with added diffuse functions. Hf to Hg instead have cc-pwCVTZ-PP and cc-pwCVQZ-PP, with core potentials. The valence is correlated, with any shells just under it, and the rest is frozen. It isn't extrapolated to a complete basis.", "thermal_terms": "An ideal gas at 1 bar, of rigid rotors with PBE0-D3(BJ)'s unscaled harmonic vibrations. The entropy of modes under about 100 cm⁻¹ is damped by Grimme's formula. Only one conformer counts, so entropies and free energies of floppy molecules are rough. All the methods share these terms, and the spin–orbit shift.", "charges_and_bond_orders": "Intrinsic charges and spin populations come from the DFT code's own form of intrinsic atomic orbitals, and bond orders are Wiberg–Mayer indices in similar orbitals.", "spin_orbit_coupling": "Only degenerate radicals' first-order lowering is counted, from their PBE0 orbitals, or for a free atom from the DFT code's built-in PBE atom."}, "check_against_measurements": "This reaction counts as unchecked, as the check had too few cases like it. On 30 measured exchange enthalpies (nearly all the mean, per ligand, of replacing all of a centre's halides, methyls or hydrides with HF or water), ωB97M-V is off by a mean of 5 kJ/mol (11%), and passes the marks that were set beforehand.", "check_of_the_search": "Of 139 random reactions that were searched again, with 2.5 times the effort and other random starts, 0 of 263 species and 2 of 32 saddles came out over 4 kJ/mol lower. The largest fall in a barrier was 41 kJ/mol (13%). The reaction enthalpies moved by a mean of 0.1 kJ/mol (0.04%). That leaves out 1 whose repeat hadn't ended.", "products_less_reactants": {"enthalpy_at_298_K_kJ_per_mol": {"ωB97M-V": -55.5, "PBE0-D3(BJ)": -62.0, "r²SCAN-D4": -58.8, "ωB97M(2)": -56.0, "CCSD(T)": -53.3}, "agreement": "The 5 values agree on its sign. They span 9 kJ/mol, or 16% of ωB97M-V's.", "its_parts_kJ_per_mol": {"ωB97M-V electronic energy": -66.1, "spin–orbit shift": 0.0, "PBE0-D3(BJ) zero-point energy": 13.4, "heating to 298 K": -2.9}, "PBE0-D3(BJ)_entropy_at_298_K_J_per_mol_K": 35, "ωB97M-V_Gibbs_energy_at_1_bar_kJ_per_mol": {"298 K": -66, "500 K": -74, "700 K": -82}, "D3(BJ)_dispersion's_part_of_PBE0's_value_kJ_per_mol": 5.3}, "barrier": {"path": "One step, in the reactant's spin, in which one molecule of the co-reactant binds to the centre, and passes a hydrogen to the leaving ligand's donor atom. No other mechanism was searched, and one may be faster. Any complex of the two reactants isn't calculated here. Where a Lewis acid meets a base such as NH3 or H2O, the barrier from their complex can be higher by 100 kJ/mol or more.", "search": "It's the lowest found in 32 tries with the learned potential OrbMol-v2, refined in PBE0-D3(BJ). Only the potential's own saddle, which lies close by, was followed downhill to both sides.", "check_against_measurements": "This kind of step is unchecked, as the check had no such case. A check on 9 measured activation energies (of β-hydride elimination from alkyls of B, Al and Ga, and of the decay of SiH4, Si2H6 and GeH4) missed its marks, as only 5 gave a saddle in PBE0. With ωB97M-V added for such saddles, 9 of the same cases give one, and ωB97M-V is off by a mean of 10 kJ/mol (6.3%), and most on Si2H6, whose saddle lies under its products. Its changes between like molecules are 83% off, and too few are clear for a verdict.", "notes": ["The saddle lies below the separate reactants, which first bind to each other."], "from_the_separate_reactants_to_the_saddle_without_tunnelling": {"enthalpy_at_298_K_kJ_per_mol": {"ωB97M-V": -1.1, "PBE0-D3(BJ)": -16.1, "r²SCAN-D4": -19.2, "ωB97M(2)": -1.2, "CCSD(T)": -1.9}, "agreement": "The 5 values leave its sign open, as at least one is within 4 kJ/mol of zero. They span 18 kJ/mol.", "its_parts_kJ_per_mol": {"ωB97M-V electronic energy": 0.3, "spin–orbit shift": 0.0, "PBE0-D3(BJ) zero-point energy": 3.2, "heating to 298 K": -4.6}, "PBE0-D3(BJ)_entropy_at_298_K_J_per_mol_K": -154, "ωB97M-V_Gibbs_energy_at_1_bar_kJ_per_mol": {"298 K": 45, "500 K": 76, "700 K": 107}, "D3(BJ)_dispersion's_part_of_PBE0's_value_kJ_per_mol": -18.0}, "saddle_in_PBE0-D3(BJ)": {"imaginary_wavenumber_cm⁻¹": 321, "breaking": [{"bond": "S–H", "length_Å": 1.467, "order": 0.7}, {"bond": "Ga–N", "length_Å": 1.907, "order": 0.7}], "forming": [{"bond": "N–H", "length_Å": 1.614, "order": 0.21}, {"bond": "Ga–S", "length_Å": 2.757, "order": 0.29}], "moving_hydrogen's_intrinsic_charge_e": 0.17, "centre's_intrinsic_charge_e": 0.9, "atoms_Å": "Ga 0.000 0.000 0.000; C 1.848 -1.826 -1.222; N 0.965 -0.706 -1.383; C 0.516 -0.544 -2.741; H 2.736 -1.724 -1.862; H 2.200 -1.911 -0.192; H 1.374 -2.786 -1.489; H -0.131 0.330 -2.831; H -0.041 -1.419 -3.116; H 1.369 -0.396 -3.418; C 2.417 0.563 1.510; N 1.008 0.241 1.601; C 0.377 0.895 2.729; H 2.952 0.208 2.399; H 2.591 1.645 1.433; H 2.861 0.095 0.631; H 0.398 1.990 2.654; H -0.668 0.588 2.813; H 0.883 0.620 3.662; C -2.580 0.308 -1.101; N -1.519 0.944 -0.363; C -1.991 2.029 0.454; H -2.195 -0.509 -1.715; H -3.074 1.023 -1.774; H -3.358 -0.114 -0.446; H -1.164 2.525 0.965; H -2.719 1.712 1.219; H -2.490 2.788 -0.165; S -0.631 -2.215 1.516; H 0.435 -1.252 1.815; H 0.182 -2.986 0.780"}}, "rates": {"method": "Transition-state theory for this one path, with no tunnelling or recrossing, for a free precursor molecule in 100 Pa of the co-reactant. It's capped where the step or its reverse would outrun the collisions of hard spheres 5 Å across. Where the two bind by over about 90 kJ/mol, most of the precursor can be held as their complex, and reacts more slowly than this. It's the forward rate alone, in the high-pressure limit, so a small molecule at a reactor's pressure can be far slower, and a surface far faster. The rates aren't checked against measurements, and an error of 10 kJ/mol changes one 8-fold at 300 °C. The methods share their entropies, whose error can be tenfold too, and isn't in the spread.", "200 °C": {"log10_of_the_rate_per_s": {"ωB97M-V": 2.0, "PBE0-D3(BJ)": 3.7, "r²SCAN-D4": 4.0, "ωB97M(2)": 2.0, "CCSD(T)": 2.1}, "spread_across_methods_in_powers_of_ten": 2.0, "in_ωB97M-V": {"set_by": "the saddle", "ΔH_kJ_per_mol": -1, "log10_of_the_prefactor_of_exp(−ΔH/RT)_per_s": 2.0}}, "300 °C": {"log10_of_the_rate_per_s": {"ωB97M-V": 2.1, "PBE0-D3(BJ)": 3.4, "r²SCAN-D4": 3.7, "ωB97M(2)": 2.1, "CCSD(T)": 2.2}, "spread_across_methods_in_powers_of_ten": 1.6, "in_ωB97M-V": {"set_by": "the saddle", "ΔH_kJ_per_mol": 0, "log10_of_the_prefactor_of_exp(−ΔH/RT)_per_s": 2.1}}, "400 °C": {"log10_of_the_rate_per_s": {"ωB97M-V": 2.1, "PBE0-D3(BJ)": 3.3, "r²SCAN-D4": 3.5, "ωB97M(2)": 2.1, "CCSD(T)": 2.2}, "spread_across_methods_in_powers_of_ten": 1.4, "in_ωB97M-V": {"set_by": "the saddle", "ΔH_kJ_per_mol": 1, "log10_of_the_prefactor_of_exp(−ΔH/RT)_per_s": 2.2}}}, "species": [{"species": "Ga(NMe2)3", "name": "tris(dimethylamido)gallium", "formula": "C6H18GaN3", "spin": "singlet", "starts_relaxed": {"by the learned potential": 32, "by DFT, until clearly higher": 1}, "in_PBE0-D3(BJ)": {"bonds_to_the_centre": [{"ligand": "NMe2", "count": 3, "distances_Å": {"Ga–N": 1.815}, "bond_order": 0.93, "relaxed_force_constant_N_per_m": 361, "ligand's_intrinsic_charge_e": -0.31}], "angles_degrees": {"N–Ga–N": [120]}, "centre's_charge_e": {"intrinsic": 0.94, "Bader": 1.67}, "dipole_moment_D": 0.0, "highest_filled_level_eV": -5.77, "orbital_gap_eV": 5.49, "zero_point_energy_kJ_per_mol": 645.0, "entropy_at_298_K_J_per_mol_K": 504, "strongest_harmonic_infrared_bands_[cm⁻¹,km/mol]": [[1016, 371], [1251, 190], [2963, 776], [2990, 340], [3110, 118]], "atoms_Å": "Ga 0.000 0.000 0.000; C 1.768 -1.932 -1.169; N 0.736 -0.951 -1.360; C 0.346 -0.796 -2.735; H 2.694 -1.666 -1.701; H 2.012 -2.042 -0.111; H 1.458 -2.921 -1.539; H -0.414 -0.021 -2.841; H -0.063 -1.728 -3.155; H 1.201 -0.508 -3.366; C 2.383 0.299 1.571; N 0.947 0.287 1.522; C 0.334 0.527 2.800; H 2.780 -0.487 2.232; H 2.766 1.259 1.948; H 2.809 0.145 0.578; H 0.599 1.516 3.206; H -0.753 0.478 2.727; H 0.648 -0.219 3.545; C -2.679 0.084 -1.023; N -1.683 0.661 -0.162; C -2.152 1.814 0.557; H -2.295 -0.805 -1.524; H -3.012 0.790 -1.799; H -3.574 -0.217 -0.459; H -1.359 2.240 1.172; H -2.998 1.572 1.218; H -2.497 2.603 -0.128"}}, {"species": "H2S", "name": "hydrogen sulfide", "formula": "H2S", "smiles": "S", "spin": "singlet"}, {"species": "Ga(NMe2)2(SH)", "name": "bis(dimethylamido)(sulfanyl)gallium", "formula": "C4H13GaN2S", "spin": "singlet", "starts_relaxed": {"by the learned potential": 32, "by DFT, until clearly higher": 1}, "in_PBE0-D3(BJ)": {"bonds_to_the_centre": [{"ligand": "NMe2", "count": 2, "distances_Å": {"Ga–N": 1.808}, "bond_order": 0.95, "relaxed_force_constant_N_per_m": 374, "ligand's_intrinsic_charge_e": -0.29}, {"ligand": "SH", "count": 1, "distances_Å": {"Ga–S": 2.2}, "bond_order": 1.03, "relaxed_force_constant_N_per_m": 207, "ligand's_intrinsic_charge_e": -0.22}], "angles_degrees": {"N–Ga–N": [123], "N–Ga–S": [117, 121]}, "centre's_charge_e": {"intrinsic": 0.81, "Bader": 1.55}, "dipole_moment_D": 1.73, "highest_filled_level_eV": -5.97, "orbital_gap_eV": 5.54, "zero_point_energy_kJ_per_mol": 455.2, "entropy_at_298_K_J_per_mol_K": 473, "strongest_harmonic_infrared_bands_[cm⁻¹,km/mol]": [[1015, 194], [1246, 145], [1312, 74], [2973, 401], [3004, 195]], "atoms_Å": "Ga 0.000 0.000 0.000; C -1.865 -0.218 -2.143; N -0.870 0.580 -1.475; C -0.714 1.889 -2.049; H -2.854 0.263 -2.118; H -1.609 -0.379 -3.199; H -1.959 -1.199 -1.674; H -0.024 2.498 -1.464; H -1.673 2.424 -2.083; H -0.333 1.843 -3.080; C 2.389 1.578 -0.205; N 1.509 0.788 0.616; C 2.000 0.605 1.956; H 2.480 2.609 0.165; H 3.401 1.151 -0.227; H 2.034 1.622 -1.235; H 2.133 1.569 2.468; H 2.973 0.094 1.969; H 1.302 0.015 2.552; S -0.872 -1.729 1.043; H 0.251 -1.995 1.728"}}, {"species": "HNMe2", "name": "dimethylamine", "formula": "C2H7N", "smiles": "CNC", "spin": "singlet"}], "run_times": ["search over shapes, conformers and spins, with the learned potential OrbMol-v2, 4 runs (3 to 28 atoms): 16 to 234 s each on 4 vCPUs (AMD EPYC).", "PBE0-D3(BJ) relaxations and vibrations, in the DFT code (28 atoms): 176 s on 16 vCPUs (AMD EPYC).", "single points in four functionals, with PBE0's charges and bond orders, in the DFT code, 2 runs (28 to 31 atoms): 123 to 161 s each on 16 vCPUs (AMD EPYC).", "PBE0-D3(BJ) relaxations and vibrations, in the DFT code, 2 runs (3 to 10 atoms): 8 to 17 s each on 4 vCPUs (AMD EPYC).", "single points in four functionals, with PBE0's charges and bond orders, in the DFT code, 2 runs (3 to 10 atoms): 10 to 28 s each on 4 vCPUs (AMD EPYC).", "PBE0-D3(BJ) relaxations and vibrations, in the DFT code (21 atoms): 200 s on 8 vCPUs (AMD EPYC).", "single points in four functionals, with PBE0's charges and bond orders, in the DFT code (21 atoms): 126 s on 8 vCPUs (AMD EPYC).", "CCSD(T) in a triple-zeta basis, and MP2 in a quadruple-zeta one, in the DFT code, 2 runs (28 to 31 atoms): 38 to 58 s each on one H200.", "CCSD(T) in a triple-zeta basis, and MP2 in a quadruple-zeta one, in the DFT code (3 atoms): 7 s on 4 vCPUs (AMD EPYC).", "CCSD(T) in a triple-zeta basis, and MP2 in a quadruple-zeta one, in the DFT code (21 atoms): 275 s on 32 vCPUs (AMD EPYC).", "CCSD(T) in a triple-zeta basis, and MP2 in a quadruple-zeta one, in the DFT code (10 atoms): 11 s on 8 vCPUs (AMD EPYC).", "search for the saddle point, with the learned potential OrbMol-v2 (31 atoms): 470 s on 4 vCPUs (Intel Xeon).", "PBE0-D3(BJ) saddle search and vibrations, in the DFT code (31 atoms): 193 s on 16 vCPUs (AMD EPYC)."]}